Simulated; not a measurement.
{"formula": "K2UI2Br4", "space_group": "C2/m", "property": "effective masses", "method": {"name": "r²SCAN+U without spin–orbit coupling or phonons, as the bare bands' conductivity masses, averaged over each edge's carriers at 300 K", "program": "The DFT code and BoltzTraP2 26.3.1"}, "notes": ["A carrier's mass is the harmonic mean over directions.", "The distance to the next band is the least at one k-point, among the states within 0.1 eV of the edge.", "The masses are averaged over magnetic domains.", "The moments are held in their order, which a real crystal may have lost at 300 K. Another order, even of nearly the same energy, can halve or double a heavy mass.", "These masses can depend strongly on the U, and with the same U two codes differed by a quarter in one of our tests. Real carriers in such a crystal may hop as small polarons, which are left out.", "In reality an actinide's 5f bands are much changed by spin–orbit coupling and by correlation, which are left out, so the figures for any edge that is made of them are only a rough guide.", "The remaining notes are on the crystal's structure and ground state.", "The ground state's moments on uranium are the spins alone, without the orbital moments that spin–orbit coupling brings. The real moments on uranium, and their order, may be quite different, or they may vanish.", "In our tests on UO₂, CeO₂ and CeF₃, the gap in r²SCAN+U was about 1 to 3 eV too narrow (against the measured gaps in Chen and Kaltsoyannis, J. Phys. Chem. C 126, 11426, 2022; Lukens et al., Chemical Science, 2023; and Itoh et al., Journal of Luminescence, 2009).", "r²SCAN+U can choose the wrong magnetic order, or give one to a crystal that really has none."], "caution": "Some of these results are doubtful; see the notes after them.", "values": {"electron_mass_mₑ": 18, "electron_masses_by_direction_mₑ": {"at 6° from a": 9.3, "along b": 30, "at 6° from the normal to the ab plane": 42}, "electron_density_of_states_mass_mₑ": 8.8, "effective_density_of_conduction_states_at_300_K_per_cm3": 6.6e+20, "distance_to_the_next_conduction_band_of_its_spin_eV": 0.04, "hole_mass_mₑ": 11, "hole_masses_by_direction_mₑ": {"at 18° from the normal to the bc plane": 7.4, "at 18° from c": 14, "along b": 17}, "hole_density_of_states_mass_mₑ": 6.8, "effective_density_of_valence_states_at_300_K_per_cm3": 4.5e+20, "distance_to_the_next_valence_band_of_its_spin_eV": 0.0}, "structure": {"cell": {"a": 13.919, "b": 7.798, "c": 8.028, "beta": 123.79}, "sites": [["K", "4i", 0.2484, 0, 0.792], ["U", "2a", 0, 0, 0], ["I", "4i", 0.2513, 0, 0.3528], ["Br", "8j", 0.0545, 0.2496, 0.8176]], "relaxed_in": "r²SCAN+U (U = 1 eV on uranium)", "starting_structure": "a calculated one from the Alexandria database"}, "ground_state": {"method": "r²SCAN+U", "program": "dft", "energy_above_hull_meV_per_atom": 15, "magnetic_order": "antiferromagnetic"}, "notes_on_the_results": {"notes": ["The gap of these bands, 1.67 eV, is well under HSE06's, 2.82, so their edges may be other states than the real ones, or have other shapes.", "The magnetic cell is twice as large as the crystal's primitive cell. That folds the bands, so the next band can be the same one, brought from another wavevector.", "The remaining notes are on the crystal's structure and ground state.", "An order of the f orbitals strains the crystal by up to 0.4% and shifts atoms by up to 0.02 Å, which is averaged out in the structure that is given."], "on_the_method": {"known_error": "We have no test on magnets or on bands as narrow as its electrons' and holes', whose masses depend strongly on the functional and the U, and whose real carriers often hop as small polarons."}}, "run_times": {"this_property": ["r²SCAN+U single point with band energies, 4 runs (18 atoms, 64 k-points, spin-polarised): from 83 s (bands at 46 k-points) to 6.7 min (bands at 168 k-points) on 16 vCPUs (Intel Xeon), summing to 18 min.", "BoltzTraP2, band interpolation and Boltzmann transport (18 atoms, 10 bands, 174 irreducible k-points): 3 s on 4 vCPUs (AMD EPYC).", "Together these used 4.7 vCPU-hours."]}}